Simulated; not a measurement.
{"formula": "P", "space_group": "Pm", "property": "infrared spectrum", "method": {"name": "r²SCAN+rVV10, from the harmonic vibrations at Γ and the Born charges, with the response to a field in r²SCAN", "program": "dft", "known_error": "In our tests of r²SCAN on 200 measured infrared and Raman lines of 41 crystals, half of the frequencies were within 1.6% and nine in ten within 7%, soft ones worst, but no intensity was compared with a measurement."}, "notes": ["By symmetry, the optical modes are 14A′ + 13A″, seen in both Raman and infrared spectra.", "Only a few kinds of bond are examined in naming a mode's motion, so it may also stretch others.", "The remaining notes are on the crystal's structure and ground state.", "The gap in r²SCAN+rVV10 is typically 20 to 30% too narrow, by our tests."], "caution": "Some of these results are doubtful; see the notes after them.", "structure": {"cell": {"a": 5.585, "b": 7.289, "c": 6.255, "beta": 104.17}, "sites": [["P", "1a", 0, 0, 0], ["P", "1a", 0.3861, 0, 0.208], ["P", "2c", 0.0705, 0.2347, 0.7938], ["P", "2c", 0.4468, 0.1546, 0.7661], ["P", "2c", 0.4698, 0.2365, 0.4317], ["P", "2c", 0.8625, 0.1571, 0.4599]], "relaxed_in": "r²SCAN+rVV10", "starting_structure": "a calculated one from the Alexandria database"}, "values": {"infrared_active_lines": 27, "strongest_line_cm-1": 268, "its_intensity_km_per_mol": 3.01, "total_intensity_km_per_mol": 15.8, "highest_polar_longitudinal_frequency_cm-1": 469, "lines": [{"frequency_cm-1": 92, "symmetry": "A″ (∥ b)", "relative_intensity": 0, "raman_active": true}, {"frequency_cm-1": 111, "symmetry": "A″ (∥ b)", "relative_intensity": 0, "raman_active": true}, {"frequency_cm-1": 144, "symmetry": "A′ (⊥ b)", "relative_intensity": 6, "raman_active": true}, {"frequency_cm-1": 148, "symmetry": "A″ (∥ b)", "relative_intensity": 0, "raman_active": true}, {"frequency_cm-1": 179, "symmetry": "A″ (∥ b)", "relative_intensity": 0, "raman_active": true}, {"frequency_cm-1": 215, "symmetry": "A′ (⊥ b)", "relative_intensity": 22, "raman_active": true}, {"frequency_cm-1": 218, "symmetry": "A″ (∥ b)", "relative_intensity": 0, "raman_active": true}, {"frequency_cm-1": 220, "symmetry": "A′ (⊥ b)", "relative_intensity": 7, "raman_active": true}, {"frequency_cm-1": 263, "symmetry": "A″ (∥ b)", "relative_intensity": 7, "raman_active": true}, {"frequency_cm-1": 268, "symmetry": "A′ (⊥ b)", "relative_intensity": 100, "raman_active": true}, {"frequency_cm-1": 277, "symmetry": "A′ (⊥ b)", "relative_intensity": 75, "raman_active": true}, {"frequency_cm-1": 278, "symmetry": "A″ (∥ b)", "relative_intensity": 0, "raman_active": true}, {"frequency_cm-1": 325, "symmetry": "A′ (⊥ b)", "relative_intensity": 13, "raman_active": true}, {"frequency_cm-1": 339, "symmetry": "A′ (⊥ b)", "relative_intensity": 3, "raman_active": true}, {"frequency_cm-1": 359, "symmetry": "A′ (⊥ b)", "relative_intensity": 46, "raman_active": true, "motion": "stretches P–P"}, {"frequency_cm-1": 376, "symmetry": "A″ (∥ b)", "relative_intensity": 14, "raman_active": true, "motion": "stretches P–P"}, {"frequency_cm-1": 385, "symmetry": "A′ (⊥ b)", "relative_intensity": 60, "raman_active": true, "motion": "stretches P–P"}, {"frequency_cm-1": 398, "symmetry": "A″ (∥ b)", "relative_intensity": 6, "raman_active": true, "motion": "stretches P–P"}, {"frequency_cm-1": 404, "symmetry": "A″ (∥ b)", "relative_intensity": 2, "raman_active": true, "motion": "stretches P–P"}, {"frequency_cm-1": 414, "symmetry": "A′ (⊥ b)", "relative_intensity": 8, "raman_active": true, "motion": "stretches P–P"}, {"frequency_cm-1": 421, "symmetry": "A′ (⊥ b)", "relative_intensity": 45, "raman_active": true, "motion": "stretches P–P"}, {"frequency_cm-1": 425, "symmetry": "A″ (∥ b)", "relative_intensity": 0, "raman_active": true, "motion": "stretches P–P"}, {"frequency_cm-1": 430, "symmetry": "A′ (⊥ b)", "relative_intensity": 87, "raman_active": true, "motion": "stretches P–P"}, {"frequency_cm-1": 440, "symmetry": "A″ (∥ b)", "relative_intensity": 3, "raman_active": true, "motion": "stretches P–P"}, {"frequency_cm-1": 444, "symmetry": "A′ (⊥ b)", "relative_intensity": 14, "raman_active": true, "motion": "stretches P–P"}, {"frequency_cm-1": 458, "symmetry": "A″ (∥ b)", "relative_intensity": 0, "raman_active": true, "motion": "stretches P–P"}, {"frequency_cm-1": 469, "symmetry": "A′ (⊥ b)", "relative_intensity": 6, "raman_active": true, "motion": "stretches P–P"}]}, "ground_state": {"method": "r²SCAN+rVV10", "program": "dft", "energy_above_hull_meV_per_atom": 98, "magnetic_order": "none"}, "notes_on_the_results": {"notes": ["The second strongest line, at 430 cm⁻¹, is 87% as strong as the strongest, so a small error could make them change places.", "The lines are at their harmonic, transverse frequencies. Stability away from Γ wasn't calculated. Intensities are areas, averaged over directions and for a mole of the formula as it's written. A relative one has the largest as 100. Brackets give the direction of the field that is absorbed.", "In this method a strain lowers the structure's energy, so it is mechanically unstable, and these values are for it undistorted.", "The remaining notes are on the crystal's structure and ground state.", "The crystal lies 98 meV per atom above another structure of this formula, in space group P2/c."]}, "run_times": {"this_property": ["r²SCAN+rVV10 finite-difference Γ-point phonons with their ground state (10 atoms, 60 k-points): 55 s on 16 vCPUs (AMD EPYC).", "r²SCAN DFPT permittivity and Born charges with their ground state (10 atoms, 60 k-points, 150-point k-mesh for the density and further k-points of its own for the field's response): 70 s on 16 vCPUs (Intel Xeon).", "Together these used 33 vCPU-minutes."]}}